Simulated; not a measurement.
{"formula": "Y2AlVO6", "space_group": "P2_1/c", "property": "infrared spectrum", "method": {"name": "r²SCAN+U (U = 1 eV on V), from the harmonic vibrations at Γ and the Born charges, with those charges from Berry phases, and with the electronic permittivity in HSE06", "program": "dft", "known_error": "In our tests of r²SCAN on 200 measured infrared and Raman lines of 41 crystals, half of the frequencies were within 1.6% and nine in ten within 7%, soft ones worst, but no intensity was compared with a measurement; none of those tests was on a magnet."}, "notes": ["In our tests HSE06's electronic permittivity was 5% below the measured one in MnO, and 7 to 25% below PBEsol+U's in four oxides.", "By symmetry, the optical modes are 12Ag + 12Bg, seen in Raman spectra alone; and 17Au + 16Bu, seen in infrared spectra alone.", "Only a few kinds of bond are examined in naming a mode's motion, so it may also stretch others.", "The magnetic order has less symmetry than the atoms, and the modes are averaged over its domains, so any splitting that it causes is left out.", "The lines are at their harmonic, transverse frequencies. Stability away from Γ wasn't calculated. Intensities are areas, averaged over directions and for a mole of the formula as it's written. A relative one has the largest as 100, and is null where symmetry forbids the line. Brackets give the direction of the field that is absorbed. Only the main shares of the kinetic energy are given.", "The remaining notes are on the crystal's structure and ground state.", "In our tests on oxides, the gap in r²SCAN with a U missed measured ones by 0.5 eV on average, and was about as often too wide as too narrow.", "r²SCAN+U can choose the wrong magnetic order, or give one to a crystal that really has none."], "caution": "Some of these results are doubtful; see the notes after them.", "values": {"infrared_active_lines": 33, "strongest_line_cm-1": 452, "its_intensity_km_per_mol": 1216, "total_intensity_km_per_mol": 9334, "highest_polar_longitudinal_frequency_cm-1": 747, "lines": [{"frequency_cm-1": 117, "symmetry": "Au (∥ b)", "relative_intensity": 0, "raman_active": false, "kinetic_energy": "Y 79%"}, {"frequency_cm-1": 145, "symmetry": "Bg", "relative_intensity": null, "raman_active": true, "kinetic_energy": "Y 95%"}, {"frequency_cm-1": 149, "symmetry": "Ag", "relative_intensity": null, "raman_active": true, "kinetic_energy": "Y 94%"}, {"frequency_cm-1": 154, "symmetry": "Au (∥ b)", "relative_intensity": 1, "raman_active": false, "kinetic_energy": "Y 80%"}, {"frequency_cm-1": 169, "symmetry": "Bu (⊥ b)", "relative_intensity": 3, "raman_active": false, "kinetic_energy": "Y 76%, V 16%"}, {"frequency_cm-1": 176, "symmetry": "Ag", "relative_intensity": null, "raman_active": true, "kinetic_energy": "Y 95%"}, {"frequency_cm-1": 183, "symmetry": "Ag", "relative_intensity": null, "raman_active": true, "kinetic_energy": "Y 80%, O 20%"}, {"frequency_cm-1": 200, "symmetry": "Bu (⊥ b)", "relative_intensity": 53, "raman_active": false, "kinetic_energy": "O 49%, Y 36%"}, {"frequency_cm-1": 202, "symmetry": "Bg", "relative_intensity": null, "raman_active": true, "kinetic_energy": "Y 74%, O 26%"}, {"frequency_cm-1": 210, "symmetry": "Au (∥ b)", "relative_intensity": 2, "raman_active": false, "kinetic_energy": "O 44%, V 25%, Y 18%"}, {"frequency_cm-1": 216, "symmetry": "Bg", "relative_intensity": null, "raman_active": true, "kinetic_energy": "Y 96%"}, {"frequency_cm-1": 216, "symmetry": "Bu (⊥ b)", "relative_intensity": 54, "raman_active": false, "kinetic_energy": "Y 44%, O 34%, V 17%"}, {"frequency_cm-1": 226, "symmetry": "Bu (⊥ b)", "relative_intensity": 5, "raman_active": false, "kinetic_energy": "V 46%, O 21%, Al 20%"}, {"frequency_cm-1": 249, "symmetry": "Au (∥ b)", "relative_intensity": 41, "raman_active": false, "kinetic_energy": "Y 47%, O 24%, V 21%"}, {"frequency_cm-1": 264, "symmetry": "Bg", "relative_intensity": null, "raman_active": true, "kinetic_energy": "O 85%, Y 15%"}, {"frequency_cm-1": 267, "symmetry": "Au (∥ b)", "relative_intensity": 8, "raman_active": false, "kinetic_energy": "V 76%, O 17%"}, {"frequency_cm-1": 274, "symmetry": "Ag", "relative_intensity": null, "raman_active": true, "kinetic_energy": "O 79%, Y 21%"}, {"frequency_cm-1": 302, "symmetry": "Bg", "relative_intensity": null, "raman_active": true, "kinetic_energy": "O 98%"}, {"frequency_cm-1": 307, "symmetry": "Au (∥ b)", "relative_intensity": 13, "raman_active": false, "kinetic_energy": "O 65%, V 20%"}, {"frequency_cm-1": 324, "symmetry": "Au (∥ b)", "relative_intensity": 0, "raman_active": false, "kinetic_energy": "O 72%, Al 21%"}, {"frequency_cm-1": 334, "symmetry": "Ag", "relative_intensity": null, "raman_active": true, "kinetic_energy": "O 97%"}, {"frequency_cm-1": 341, "symmetry": "Au (∥ b)", "relative_intensity": 41, "raman_active": false, "kinetic_energy": "O 60%, V 21%, Al 15%"}, {"frequency_cm-1": 342, "symmetry": "Bu (⊥ b)", "relative_intensity": 29, "raman_active": false, "kinetic_energy": "O 61%, V 34%"}, {"frequency_cm-1": 352, "symmetry": "Bu (⊥ b)", "relative_intensity": 26, "raman_active": false, "kinetic_energy": "O 59%, V 22%"}, {"frequency_cm-1": 354, "symmetry": "Ag", "relative_intensity": null, "raman_active": true, "kinetic_energy": "O 97%"}, {"frequency_cm-1": 356, "symmetry": "Bg", "relative_intensity": null, "raman_active": true, "kinetic_energy": "O 91%"}, {"frequency_cm-1": 366, "symmetry": "Bu (⊥ b)", "relative_intensity": 43, "raman_active": false, "kinetic_energy": "V 45%, O 44%"}, {"frequency_cm-1": 378, "symmetry": "Au (∥ b)", "relative_intensity": 33, "raman_active": false, "kinetic_energy": "O 58%, V 31%"}, {"frequency_cm-1": 386, "symmetry": "Bu (⊥ b)", "relative_intensity": 40, "raman_active": false, "kinetic_energy": "O 67%, V 22%"}, {"frequency_cm-1": 399, "symmetry": "Bg", "relative_intensity": null, "raman_active": true, "kinetic_energy": "O 97%"}, {"frequency_cm-1": 404, "symmetry": "Au (∥ b)", "relative_intensity": 7, "raman_active": false, "kinetic_energy": "O 58%, V 22%"}, {"frequency_cm-1": 407, "symmetry": "Bu (⊥ b)", "relative_intensity": 20, "raman_active": false, "kinetic_energy": "Al 43%, O 34%, V 19%"}, {"frequency_cm-1": 421, "symmetry": "Ag", "relative_intensity": null, "raman_active": true, "kinetic_energy": "O 98%"}, {"frequency_cm-1": 428, "symmetry": "Au (∥ b)", "relative_intensity": 7, "raman_active": false, "kinetic_energy": "O 57%, Al 28%"}, {"frequency_cm-1": 447, "symmetry": "Ag", "relative_intensity": null, "raman_active": true, "kinetic_energy": "O 99%"}, {"frequency_cm-1": 452, "symmetry": "Bu (⊥ b)", "relative_intensity": 100, "raman_active": false, "kinetic_energy": "Al 55%, O 42%", "motion": "stretches Al–O"}, {"frequency_cm-1": 457, "symmetry": "Au (∥ b)", "relative_intensity": 87, "raman_active": false, "kinetic_energy": "Al 75%, O 22%", "motion": "stretches Al–O"}, {"frequency_cm-1": 458, "symmetry": "Bu (⊥ b)", "relative_intensity": 48, "raman_active": false, "kinetic_energy": "O 58%, Al 29%"}, {"frequency_cm-1": 471, "symmetry": "Bg", "relative_intensity": null, "raman_active": true, "kinetic_energy": "O 99%", "motion": "stretches V–O and Al–O"}, {"frequency_cm-1": 472, "symmetry": "Ag", "relative_intensity": null, "raman_active": true, "kinetic_energy": "O 100%", "motion": "stretches Al–O and V–O"}, {"frequency_cm-1": 477, "symmetry": "Bu (⊥ b)", "relative_intensity": 25, "raman_active": false, "kinetic_energy": "Al 53%, O 34%"}, {"frequency_cm-1": 489, "symmetry": "Au (∥ b)", "relative_intensity": 1, "raman_active": false, "kinetic_energy": "O 50%, Al 39%", "motion": "stretches Al–O"}, {"frequency_cm-1": 490, "symmetry": "Ag", "relative_intensity": null, "raman_active": true, "kinetic_energy": "O 100%"}, {"frequency_cm-1": 509, "symmetry": "Bg", "relative_intensity": null, "raman_active": true, "kinetic_energy": "O 99%"}, {"frequency_cm-1": 521, "symmetry": "Ag", "relative_intensity": null, "raman_active": true, "kinetic_energy": "O 100%"}, {"frequency_cm-1": 523, "symmetry": "Bu (⊥ b)", "relative_intensity": 4, "raman_active": false, "kinetic_energy": "O 57%, Al 38%", "motion": "stretches Al–O"}, {"frequency_cm-1": 548, "symmetry": "Bg", "relative_intensity": null, "raman_active": true, "kinetic_energy": "O 100%"}, {"frequency_cm-1": 552, "symmetry": "Au (∥ b)", "relative_intensity": 1, "raman_active": false, "kinetic_energy": "O 76%, Al 22%", "motion": "stretches Al–O"}, {"frequency_cm-1": 565, "symmetry": "Bu (⊥ b)", "relative_intensity": 1, "raman_active": false, "kinetic_energy": "O 92%", "motion": "stretches V–O"}, {"frequency_cm-1": 582, "symmetry": "Au (∥ b)", "relative_intensity": 8, "raman_active": false, "kinetic_energy": "O 86%", "motion": "stretches V–O"}, {"frequency_cm-1": 589, "symmetry": "Au (∥ b)", "relative_intensity": 16, "raman_active": false, "kinetic_energy": "O 91%", "motion": "stretches V–O and Al–O"}, {"frequency_cm-1": 602, "symmetry": "Bu (⊥ b)", "relative_intensity": 32, "raman_active": false, "kinetic_energy": "O 94%", "motion": "stretches V–O and Al–O"}, {"frequency_cm-1": 607, "symmetry": "Bu (⊥ b)", "relative_intensity": 16, "raman_active": false, "kinetic_energy": "O 95%", "motion": "stretches V–O and Al–O"}, {"frequency_cm-1": 627, "symmetry": "Au (∥ b)", "relative_intensity": 3, "raman_active": false, "kinetic_energy": "O 76%"}, {"frequency_cm-1": 668, "symmetry": "Bg", "relative_intensity": null, "raman_active": true, "kinetic_energy": "O 97%", "motion": "stretches V–O"}, {"frequency_cm-1": 689, "symmetry": "Bg", "relative_intensity": null, "raman_active": true, "kinetic_energy": "O 99%", "motion": "stretches Al–O and V–O"}, {"frequency_cm-1": 717, "symmetry": "Ag", "relative_intensity": null, "raman_active": true, "kinetic_energy": "O 100%", "motion": "stretches V–O and Al–O"}]}, "structure": {"cell": {"a": 5.244, "b": 5.482, "c": 9.107, "beta": 124.97}, "sites": [["Y", "4e", 0.2314, 0.0631, 0.749], ["Al", "2a", 0, 0, 0], ["V", "2d", 0.5, 0, 0.5], ["O", "4e", 0.1319, 0.211, 0.4459], ["O", "4e", 0.2475, 0.6963, 0.4502], ["O", "4e", 0.3438, 0.0309, 0.2441]], "relaxed_in": "r²SCAN+U (U = 1 eV on V)", "starting_structure": "a calculated one from the Alexandria database"}, "ground_state": {"method": "r²SCAN+U", "program": "dft", "energy_above_hull_meV_per_atom": 6, "magnetic_order": "antiferromagnetic", "kind_of_order_is_decided_in_this_method": false}, "notes_on_the_results": {"notes": ["The second strongest line, at 457 cm⁻¹, is 87% as strong as the strongest, so a small error could make them change places.", "The Born charges, as means over directions and each element's atoms, are 3.89 for Y, 3.37 for Al, 3.23 for V and −2.40 for O. A line's dipole needn't follow from the mean Born charges, since their principal values run from 2.53 to 3.65 for V and from −3.14 to −1.88 for O.", "The remaining notes are on the crystal's structure and ground state.", "The magnetic order is undecided, since the lowest states are too close to rank with confidence.", "The gap depends on the order: in r²SCAN+U and on the same k-points, another state, with a net moment of 2.0 μB per formula unit, has a gap that is 0.19 eV narrower."]}, "run_times": {"this_property": ["r²SCAN+U finite-difference Γ-point phonons with their ground state (40 atoms, 36 k-points, spin-polarised): 61 min on 16 vCPUs (Intel Xeon).", "r²SCAN+U single point with Berry-phase polarisation, 61 runs (40 atoms, 72 k-points, spin-polarised): 35 s to 5.0 min each on 16 vCPUs, summing to 2.3 h.", "HSE06 single point (40 atoms, 12 k-points, spin-polarised): 16 min on 16 vCPUs (AMD EPYC).", "HSE06 DFPT permittivity and Born charges with their ground state (40 atoms, 12 k-points, further k-points of its own for the field's response, spin-polarised): 14 min on 32 vCPUs (Intel Xeon).", "Together these used 64 vCPU-hours."]}}